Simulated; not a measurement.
{"formula": "MgNi10P3", "space_group": "Fm-3m", "property": "Bader charges", "method": {"name": "r²SCAN, with Bader's analysis of the density", "program": "our DFT code", "known_error": "In our tests on over 100 crystals, our DFT code's and VASP's mean charges of an element differed by 0.01 e in the median, and by about 0.3 e at most, in perchlorates, where our DFT code's match a calculation with all the electrons."}, "notes": ["A Bader charge is not an oxidation state: in a salt it's usually smaller, and in an alloy it also counts how the atoms share the space.", "Our own script averages the atoms' charges, and gives any maximum of the density on a bond between two like atoms of a non-metal or metalloid to those atoms.", "Electrons between the atoms, as in an electride, count as an atom's unless the density has a maximum there."], "values": {"mean_charges_e": {"Mg": 1.61, "Ni": -0.04, "P": -0.39}, "mean_basin_volumes_Å3": {"Mg": 5.6, "Ni": 12.2, "P": 12.4}}, "structure": {"cell": {"a": 10.959}, "sites": [["Mg", "8c", 0.25, 0.25, 0.25], ["Ni", "32f", 0.3843, 0.3843, 0.3843], ["Ni", "48h", 0, 0.1747, 0.1747], ["P", "24e", 0.2625, 0, 0]], "relaxed_in": "r²SCAN", "starting_structure": "a calculated one from the Alexandria database"}, "ground_state": {"method": "r²SCAN", "program": "our DFT code", "energy_above_hull_meV_per_atom": 39, "magnetic_order": "none"}, "run_times": {"this_property": ["Our DFT code, r²SCAN single point with Bader charges (28 atoms, 7×7×7 k-mesh): 23 s on 16 vCPUs (AMD EPYC)."]}}